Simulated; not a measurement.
{"formula": "CaSn3Br8", "space_group": "R-3m", "property": "electric field gradients and quadrupole couplings", "method": {"name": "r²SCAN+rVV10", "program": "dft", "known_error": "In our tests on 74 crystals, 83 quadrupole couplings of various elements lay typically 10% from the measured ones, and within 25% four times in five, though small ones can be far off."}, "notes": ["The gradients are for atoms at rest. Vzz is the tensor's principal value of largest size. A coupling is the size of eQVzz/h, for the isotope's tabulated quadrupole moment Q (Stone, IAEA, INDC(NDS)-0833, 2021). A site's number counts its element's sites in the structure's order.", "Spin–orbit coupling is left out, which can move the gradients at and beside Sn. In our tests it moved some heavy elements' by next to nothing, and Bi's in Bi₂Se₃ by over half.", "The remaining notes are on the crystal's structure and ground state.", "The gap of a halide in r²SCAN+rVV10 is typically 25 to 35% too narrow, by our tests."], "structure": {"cell": {"a": 8.625, "c": 18.731}, "sites": [["Ca", "3a", 0, 0, 0], ["Sn", "9e", 0.5, 0, 0], ["Br", "6c", 0, 0, 0.2451], ["Br", "18h", 0.1619, 0.8381, 0.0855]], "relaxed_in": "r²SCAN+rVV10", "starting_structure": "a calculated one from the Alexandria database"}, "values": {"sites": {"Ca": {"Vzz_1e21_V_per_m2": 0.63, "asymmetry": 0.0, "isotope": "43Ca", "quadrupole_coupling_size_MHz": 0.622, "highest_NQR_line_MHz": 0.133}, "Sn": {"Vzz_1e21_V_per_m2": 2.33, "asymmetry": 0.08}, "Br1": {"Vzz_1e21_V_per_m2": -1.13, "asymmetry": 0.0, "Vzz_axis": "along c", "isotope": "79Br", "quadrupole_coupling_size_MHz": 8.43, "highest_NQR_line_MHz": 4.22}, "Br2": {"Vzz_1e21_V_per_m2": -7.57, "asymmetry": 0.07, "Vzz_axis": "at 17° to its shortest bond (to Ca)", "isotope": "79Br", "quadrupole_coupling_size_MHz": 56.5, "highest_NQR_line_MHz": 28.3}}}, "ground_state": {"method": "r²SCAN+rVV10", "program": "dft", "energy_above_hull_meV_per_atom": 36, "magnetic_order": "none"}, "notes_on_the_results": {"notes": ["By Löwdin's projections, Br1's p orbital along the axis of Vzz holds 1.80 electrons, and the two across it 1.77 each on average; Br2's p orbital along the axis of Vzz holds 1.86 electrons, and the two across it 1.76 each on average. These counts move charge from anions to cations, so they compare only between sites with like neighbours, and to about 0.03 electron. In our tests an imbalance of under 0.2 electron followed the gradient poorly."]}, "run_times": {"this_property": ["r²SCAN+rVV10 single point with electric field gradients (12 atoms, 98 k-points): 30 s on 4 vCPUs (Intel Xeon).", "r²SCAN+rVV10 single point (12 atoms, 98 k-points): 46 s on 4 vCPUs (Intel Xeon).", "Together these used 5.1 vCPU-minutes."]}}